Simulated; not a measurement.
{"property": "XPS core-level shifts at a defect", "host": "zinc-blende BAs", "formula": "BAs", "space_group": "F-43m", "defect": "As on a site of B next to Be on a site of B", "symbol": "As_B–Be_B(-1)", "charge": -1, "series": ["Core-level shifts of Be in zinc-blende BAs", "Core-level shifts of the host's atoms around a guest on a site of B next to As on a site of B in zinc-blende BAs"], "method": "Every value is calculated by DFT, and not measured, in the plane-wave PAW program VASP 6.6.1. The cell has 216 sites, on a lattice from r²SCAN in our DFT code, with one mean-value k-point, a cutoff of 320 eV and the PAW files As_GW, B_GW and Be_GW. The start is the lowest state of this charge in an earlier search of many sites, shapes and spins, in r²SCAN and HSE06. Its relaxation is in the meta-GGA r²SCAN, as a closed shell. That state's bonds, charges and core levels are used to choose at most three atoms, within 5.5 Å of the defect. On that structure, r²SCAN, the screened hybrid HSE06 and the GGA PBEsol give each one's binding energy as the difference of two total energies (ΔSCF), without and with a whole core hole. Its electron leaves the cell, the valence electrons relax, and the atoms and the other core electrons are held. The hole has no spin, and there is no spin–orbit coupling. Such an energy holds a constant of the PAW file, so only its shift is given, from a reference in the same supercell. Our own code aligns each cell with the perfect one by its far atoms' core levels, and takes out the potential of a charged defect's images, as Kumagai and Oba's point charges (Phys. Rev. B 89, 195205) in the crystal's calculated static permittivity. The warm-ups start from neutral atoms' density, which in a charged cell draws a harmless warning from VASP's mixer (BRMIX).", "definitions": "A positive shift is to a higher binding energy. It's that between two peaks of one sample, with one Fermi level, in the limit of few defects. A defect that moves the Fermi level also moves all the peaks together, which isn't counted. A charged defect's own potential is counted, with no screening by free carriers or by a nearby defect of the other sign. The initial-state part is from the Kohn–Sham core level in the ground state, and the screening part is the rest, which is negative where the electrons screen the hole better than at the reference. The final state is the one that an SCF with a closed shell reached, and there are no satellites, widths or intensities. Few atoms lie beside a dilute defect, so a shift doesn't show that its peak could be seen. A small v is a vacancy.", "lab_check": "This method missed its lab check, whose mark was a mean miss of 25%. On 36 shifts of a host's atom with one or two known bonds changed, r²SCAN's mean miss was 0.63 eV, or 56% of the measured shifts' mean size (59% in HSE06 and 52% in PBEsol). Of the 34 that were measured at 0.3 eV or more, it gave 33 the right sign and 1 almost no shift, but it gave the smaller shift of Si–H in silicon the wrong sign. All are lines of O, C, Si, Ge or As, so no metal's line was checked, and none was measured at a lone defect in a bulk crystal. They are of the same bond at a surface, at an interface or in a film, where its strain, screening and charge differ. Our shift was too large in 13 of the 14 where our defect was charged (mostly O–H), and too small in 15 of the 22 where it was neutral. On 6 shifts between two forms of a guest, mostly in heavily doped or implanted samples, r²SCAN's mean miss was 2.55 eV (89%), with every sign right. Most of that miss is from two shifts in SiO₂ between forms of opposite charge, which it made about 2.5 times too large.", "known_error": "In our tests in r²SCAN, a cell about twice as large moved 35 shifts at 16 charged defects by a mean 0.02 eV (1.5% of their mean size) and at most 0.08, and 12 shifts at 6 neutral ones by a mean 0.04 eV (6%) and at most 0.15, at a deep defect in silicon. A cutoff of 600 eV with harder PAW files for the light elements moved 20 shifts by a mean 0.01 eV (0.7%). Like atoms' core levels in the perfect cells differ by up to 0.04 eV, and mostly by under 0.01, so a shift of under 0.1 eV means little. Searching 61 defects again, with three times the random moves, found a lower state at 7 of their 183 stable charges (4%).", "notes": ["With one k-point, atoms that should be alike beside a deep defect in silicon can differ in their places and shifts, and the most shifted of them is the one given. This host has shown the same error.", "For Be 1s, r²SCAN's initial-state shifts are rough, and so are its screening parts. The whole shifts aren't affected.", "This PAW file for As freezes the shallow 3d shell that holds the hole, which can put its shifts off, above all beside O or F. "], "lines": [{"line": "Be 1s", "atom": "Be2", "which": "the defect's own Be", "neighbours_in_r²SCAN": "4 As at 2.12 to 2.14 Å", "against": "the line of Be_B(-1) in the same crystal", "shift_eV": {"r²SCAN": 0.23, "HSE06": 0.23, "PBEsol": 0.22}, "agreement_between_methods": "The three methods agree on the sign. They span 0.01 eV, or 4% of their mean size.", "parts_in_r²SCAN_eV": {"initial_state": 0.24, "screening": -0.01}, "alignment_and_images_included_in_r²SCAN_eV": 0.07, "reference_sites_in_r²SCAN": [{"neighbours": "4 As at 2.13 to 2.14 Å"}]}, {"line": "As 3d", "atom": "As1", "which": "part of the defect itself, on no site of As's own or sharing one", "neighbours_in_r²SCAN": "4 As at 2.38 to 2.43 Å", "against": "the line of As in the perfect crystal", "note": "With the hole the far atoms feel only part of the charge that they do of a hole in the perfect crystal (74% in PBEsol). So some charge may have fallen towards that hole, or another final state may lie close by, and this shift is less sure.", "shift_eV": {"r²SCAN": -0.68, "HSE06": -0.67, "PBEsol": -0.66}, "agreement_between_methods": "The three methods agree on the sign. They span 0.02 eV, or 3% of their mean size.", "parts_in_r²SCAN_eV": {"initial_state": -0.21, "screening": -0.47}, "alignment_and_images_included_in_r²SCAN_eV": -0.22, "reference_sites_in_r²SCAN": [{"neighbours": "4 B at 2.07 Å"}]}, {"line": "As 3d", "atom": "As4", "which": "of the As at and around the defect, the one with the largest initial-state shift, which is on or near a site of its own, 2.1 Å from the nearest part of the defect", "neighbours_in_r²SCAN": "3 B at 2.05 to 2.06 Å and 1 Be at 2.13 Å", "against": "the line of As in the perfect crystal", "shift_eV": {"r²SCAN": -0.93, "HSE06": -0.94, "PBEsol": -0.88}, "agreement_between_methods": "The three methods agree on the sign. They span 0.06 eV, or 7% of their mean size.", "parts_in_r²SCAN_eV": {"initial_state": -0.96, "screening": 0.03}, "alignment_and_images_included_in_r²SCAN_eV": -0.22, "reference_sites_in_r²SCAN": [{"neighbours": "4 B at 2.07 Å"}]}], "structure_in_r²SCAN": {"shape": "One As lies on a 4-fold site of B, with 4 As at 2.38 to 2.43 Å. One Be lies on a 4-fold site of B, with 4 As at 2.12 to 2.14 Å. Those two atoms are 3.53 Å apart.", "largest_force_eV_per_Å": 0.03, "triplet_above_the_closed_shell_at_this_structure_and_k_point_eV": 0.53, "nearest_and_most_shifted_atoms": {"columns": "atom, x, y and z (Å from the defect's middle), and initial-state shift (eV; As 3d, B 1s and Be 1s) from its own site in the perfect crystal, or for one of the defect's own atoms from its reference", "rows": ["As1 -0.001 1.246 -1.247 -0.21", "Be2 0.001 -1.246 1.247 +0.24", "As3 -1.394 -0.118 0.118 -0.51", "As4 1.205 -2.470 -0.012 -0.96", "As5 1.205 0.012 2.471 -0.96", "As6 -1.266 -2.463 2.463 -0.95", "As7 -1.509 2.588 -2.587 -0.28", "As8 1.361 2.545 0.285 -0.22", "As9 1.362 -0.286 -2.546 -0.23", "B10 -0.056 3.603 -3.602 -0.17", "B11 2.391 1.146 -3.590 -0.15", "B12 2.391 3.591 -1.145 -0.15", "B13 2.375 -1.211 3.641 -0.38", "B14 2.375 -3.641 1.212 -0.38", "B15 -0.051 -3.638 3.639 -0.40", "B16 -0.017 1.186 3.642 -0.38", "B17 -0.017 -3.641 -1.185 -0.38"]}, "references": {"Be_B(-1)": "One Be lies on a 4-fold site of B, with 4 As at 2.13 to 2.14 Å."}, "primitive_cell_Å": ["2.3922 -2.3922 0.0000", "-2.3922 0.0000 -2.3922", "2.3922 2.3922 0.0000"], "supercell_matrix": [[-3, 0, 3], [-3, 0, -3], [-3, -6, -3]], "nearest_image_Å": 14.4}, "run_times": ["r²SCAN relaxation in VASP, with core levels and a triplet's single point, 2 runs (216 atoms): 532 to 798 s each on 16 vCPUs (Intel Xeon).", "r²SCAN relaxation of the perfect cell in VASP, with core levels (216 atoms): 388 s on 16 vCPUs (AMD EPYC).", "r²SCAN single point in VASP, and its Bader charges in critic2 (216 atoms): 219 s on 16 vCPUs (Intel Xeon).", "r²SCAN single points without a core hole and with each, in VASP, from a semilocal warm-up, 3 runs (216 atoms): 298 to 716 s each on 16 vCPUs (AMD EPYC, Intel Xeon).", "HSE06 single point without a core hole, in VASP, from a semilocal warm-up, 3 runs (216 atoms): 762 to 863 s each on 16 vCPUs (AMD EPYC, Intel Xeon).", "HSE06 single point with a core hole, in VASP, from a semilocal warm-up, 5 runs (216 atoms): 546 to 947 s each on 16 vCPUs (AMD EPYC, Intel Xeon).", "PBEsol single points without a core hole and with each, in VASP, from a semilocal warm-up, 3 runs (216 atoms): 149 to 334 s each on 16 vCPUs (AMD EPYC, Intel Xeon).", "PBEsol single point without a core hole, in VASP, from a semilocal warm-up (216 atoms): 89 s on 16 vCPUs (AMD EPYC)."]}